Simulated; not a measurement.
{"formula": "K4Nb6O17", "space_group": "Pnma", "property": "relaxed structure and ground state", "method": {"name": "r²SCAN", "program": "dft", "in_general": "The crystal is relaxed with density functional theory in a plane-wave PAW code, using r²SCAN, a meta-GGA functional, with spin. DFT starts from a learned potential's guess (PET-MAD or PET-OMat) where that lies near the starting structure, and from the starting structure too where the guess goes far. A few collinear magnetic orders are tried wherever a moment survives, and the relaxation keeps the starting symmetry unless such an order lowers it. All this is at 0 K, for perfectly ordered crystals, without zero-point energy, spin–orbit coupling, a Hubbard U or long-range dispersion forces."}, "structure": {"cell": {"a": 33.088, "b": 7.829, "c": 6.496}, "sites": [["K", "4c", 0.0192, 0.25, 0.2214], ["K", "4c", 0.084, 0.25, 0.6629], ["K", "4c", 0.2174, 0.25, 0.3479], ["K", "4c", 0.281, 0.25, 0.8466], ["Nb", "4c", 0.4051, 0.25, 0.3574], ["Nb", "4c", 0.4514, 0.25, 0.8143], ["Nb", "8d", 0.1259, 0.0069, 0.2341], ["Nb", "8d", 0.1748, 0.0025, 0.7907], ["O", "4c", 0.0036, 0.25, 0.6286], ["O", "4c", 0.1199, 0.25, 0.211], ["O", "4c", 0.1694, 0.25, 0.7727], ["O", "4c", 0.3424, 0.25, 0.2813], ["O", "4c", 0.3805, 0.25, 0.6946], ["O", "4c", 0.4296, 0.25, 0.1056], ["O", "4c", 0.4545, 0.25, 0.5107], ["O", "8d", 0.068, 0.5118, 0.3057], ["O", "8d", 0.1087, 0.5125, 0.9091], ["O", "8d", 0.1488, 0.0033, 0.4937], ["O", "8d", 0.1793, 0.5018, 0.0889], ["O", "8d", 0.2255, 0.5238, 0.707]], "relaxed_in": "r²SCAN", "starting_structure": "a measured one from the Crystallography Open Database", "before_relaxation": {"space_group": "Pna2_1", "cell": {"a": 33.21, "b": 6.46, "c": 7.83}, "sites": [["K", "4a", 0.0214, 0.2052, 0], ["K", "4a", 0.0819, 0.6661, 0.0043], ["K", "4a", 0.2177, 0.3547, 0.0033], ["K", "4a", 0.2209, 0.3489, 0.5058], ["Nb", "4a", 0.0499, 0.3198, 0.4928], ["Nb", "4a", 0.0954, 0.8631, 0.4925], ["Nb", "4a", 0.1252, 0.2442, 0.7553], ["Nb", "4a", 0.1272, 0.2325, 0.2395], ["Nb", "4a", 0.1741, 0.7941, 0.2464], ["Nb", "4a", 0.1741, 0.7983, 0.7542], ["O", "4a", 0.004, 0.6252, 0.9784], ["O", "4a", 0.0426, 0.017, 0.5188], ["O", "4a", 0.0683, 0.29, 0.24], ["O", "4a", 0.068, 0.3289, 0.7314], ["O", "4a", 0.0737, 0.6126, 0.4762], ["O", "4a", 0.1026, 0.9271, 0.2657], ["O", "4a", 0.1099, 0.9082, 0.7353], ["O", "4a", 0.1169, 0.2186, 0.9975], ["O", "4a", 0.1209, 0.1888, 0.4943], ["O", "4a", 0.1445, 0.5024, 0.7411], ["O", "4a", 0.1536, 0.4838, 0.2353], ["O", "4a", 0.1561, 0.777, 0.5152], ["O", "4a", 0.1676, 0.7673, 0.0042], ["O", "4a", 0.1783, 0.0952, 0.7489], ["O", "4a", 0.1902, 0.0843, 0.2451], ["O", "4a", 0.2219, 0.7217, 0.7111], ["O", "4a", 0.2279, 0.7214, 0.268]]}}, "values": {"volume_Å3_per_atom": 15.58, "density_g_per_cm3": 3.89, "formation_energy_eV_per_atom": -2.807, "cohesive_energy_eV_per_atom": 6.15, "band_gap_eV": 3.31, "least_direct_gap_eV": 3.31, "magnetic_order": "none"}, "measured": ["The calculation began from the structure of COD 1001842 (Gasperin and Bihan, Journal of Solid State Chemistry, 1982, doi:10.1016/0022-4596(82)90251-1)."], "notes_on_the_results": {"notes": ["Relaxed K₄Nb₆O₁₇: space group Pnma, 108 atoms in the primitive cell, 15.58 Å³ per atom, 3.89 g/cm³", "The crystal began in space group Pna2_1 with 108 atoms in the primitive cell, and ended within 0.03 Å of this higher symmetry.", "Neighbours: K1 has 5 O (4 at 2.62 to 2.70 and 1 at 3.17 Å) [1 more O at 3.33 Å]. K2 has 9 O at 2.67 to 3.17 Å [1 more O at 3.75 Å]. K3 has 9 O at 2.75 to 3.18 Å [1 more O at 3.35 Å]. K4 has 8 O at 2.88 to 3.20 Å [2 more O at 3.44 to 3.48 Å]. Nb1 and Nb3 have 6 O at 1.83 to 2.34 Å [NbO₆ octahedron, uneven bonds, angles 76 to 105°]. Nb2 has 6 O (5 at 1.77 to 2.03 and 1 at 2.47 Å) [NbO₆ octahedron, uneven bonds, angles 71 to 109°]. Nb4 has 6 O at 1.78 to 2.32 Å [NbO₆ octahedron, uneven bonds, angles 73 to 103°]. O1 has 1 Nb at 1.77 Å and 2 K at 2.67 and 2.70 Å. O2 and O6 have 2 Nb at 1.83 to 2.03 Å (165 to 175° apart) and 1 K at 3.17 Å. O3 has 2 Nb at 1.95 Å (167° apart) and 2 K at 2.91 and 3.18 Å. O4 has 3 Nb (2 at 2.06 and 1 at 2.13 Å). O5 has 4 Nb (2 at 2.04, 1 at 2.34 and 1 at 2.47 Å, the nearest two 161° apart). O7 has 2 Nb at 1.92 and 1.97 Å (118° apart) and 1 K at 2.62 Å. O8 has 2 Nb at 1.97 Å (113° apart) and 2 K at 2.67 and 3.14 Å. O9 has 3 Nb (1 at 1.94, 1 at 2.19 and 1 at 2.32 Å) and 1 K at 2.73 Å. O10 has 2 Nb at 1.85 and 2.11 Å (179° apart) and 3 K (1 at 3.09, 1 at 3.13 and 1 at 3.20 Å). O11 has 2 Nb at 1.94 and 2.01 Å (114° apart) and 2 K at 2.88 Å. O12 has 1 Nb at 1.78 Å and 4 K at 2.75 to 3.18 Å. The shortest Nb–Nb distance is 3.29 Å, K–K 3.58 Å and K–Nb 3.65 Å.", "DFT ends in this structure both from the starting structure and from a learned potential's guess.", "Formation energy: −2.807 eV per atom, from bcc K (space group Im-3m), bcc Nb (space group Im-3m) and O₂ molecules.", "Magnetism: no moments survive from a start with parallel spins.", "Band gap (r²SCAN): 3.31 eV, direct, at Γ. The valence bands are as high at a point near k = (0, 0, 0.22), to within 0.01 eV. Here k is in the reciprocal axes of the conventional cell."]}, "run_times": {"this_calculation": ["The learned potential PET-MAD, first guess at the structure, which DFT may not use (108 atoms): 39 s on 4 vCPUs (AMD EPYC).", "r²SCAN single point, 2 runs (108 atoms, 12 k-points, spin-polarised): 93 s each on 16 vCPUs (AMD EPYC).", "r²SCAN relaxation, 3 runs (108 atoms): from 48 s (24 k-points, 2 steps) to 3.0 min (12 k-points, 11 steps) on 16 vCPUs (AMD EPYC), summing to 5.1 min.", "r²SCAN single point with band energies, 2 runs (108 atoms, 12 k-points): 95 s (bands at 15 k-points) and 1.9 min (bands at 37 k-points) on 16 vCPUs.", "Together these used 3.2 vCPU-hours."]}}